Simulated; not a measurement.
{"material": "amorphous Sb₃₇Te₅₅Se₈", "nominal_atomic_percent": {"Sb": 37.0, "Se": 8.0, "Te": 55.0}, "how_its_cells_were_made": "A learned potential (a NEP) cooled 6 melts of about 100 atoms (starting temperature 1200 K) at 0.7 to 6.3 K/ps, under 0.3 GPa, and another, PET-MAD, annealed them. VASP, in r²SCAN+rVV10 without spin, then relaxed each glass's atoms and volume at 0 K. The melts were cooled under a load, which was chosen to bring six trial glasses near their measured densities. So fast a quench leaves more disorder than a real glass has, and the composition may really crystallise or unmix.", "remarks": ["Some of these results are doubtful; see the notes after them."], "cell": "Number 1 of 5. One cell's values scatter about the glass's.", "atoms_in_the_cell": {"Sb": 36, "Se": 8, "Te": 54}, "structure": {"method": "A learned potential's quench, last relaxed in r²SCAN+rVV10 by our DFT code.", "cubic_cell_side_angstrom": 14.998, "positions_angstrom": {"Sb": [[5.71, 0.5, 13.41], [13.28, 6.08, 8.33], [7.97, 8.65, 11.9], [2.25, 6.05, 9.8], [1.17, 12.19, 14.98], [9.54, 12.07, 3.28], [2.7, 4.05, 1.88], [9.42, 7.06, 1.14], [13.61, 4.75, 12.3], [1.75, 14.42, 7.38], [6.51, 3.69, 2.77], [10.09, 2.05, 12.5], [8.27, 0.42, 5.59], [6.02, 2.63, 9.72], [13.45, 0.8, 11.48], [10.8, 0.34, 1.07], [11.66, 4.46, 1.61], [5.53, 13.19, 2.05], [12.91, 12.9, 8.41], [4.9, 13.69, 9.71], [2.62, 5.86, 13.47], [3.72, 2.96, 5.97], [14.38, 3.75, 4.79], [8.74, 7.32, 5.34], [10.56, 3.14, 7.18], [12.44, 14.98, 4.94], [12.05, 9.9, 11.05], [8.52, 10.55, 8.48], [1.77, 1.52, 13.68], [4.91, 11.56, 6.31], [6.83, 4.83, 13.25], [4.73, 11.32, 13.28], [12.37, 10.51, 0.23], [2.09, 7.19, 6.01], [6.96, 6.76, 8.87], [13.78, 7.47, 3.31]], "Se": [[0.76, 5.64, 3.53], [8.82, 1.43, 8.04], [4.98, 3.06, 0.74], [12.11, 2.98, 13.85], [8.15, 5.34, 6.98], [0.95, 3.76, 14.8], [3.2, 6.45, 0.92], [3.75, 0.83, 8.64]], "Te": [[2.34, 10.11, 11.88], [8.1, 4.42, 10.69], [13.84, 10.29, 8.9], [14.6, 8.44, 6.02], [10.36, 13.17, 5.87], [6.86, 13.26, 7.5], [11.83, 4.35, 10.15], [8.3, 14.86, 2.42], [10.85, 8.87, 6.5], [10.45, 14.38, 13.47], [3.66, 11.1, 0.95], [6.68, 11.15, 3.79], [12.17, 12.99, 1.91], [6.97, 12.95, 14.62], [4.6, 5.15, 4.28], [11.0, 9.49, 3.71], [0.45, 2.76, 11.13], [0.01, 13.84, 10.11], [0.8, 14.01, 2.12], [9.48, 6.38, 13.39], [13.52, 11.56, 12.92], [14.84, 10.21, 1.61], [5.5, 1.3, 4.57], [3.39, 13.85, 12.42], [10.3, 12.08, 10.45], [12.9, 1.46, 7.3], [6.64, 8.74, 6.63], [3.38, 13.58, 4.91], [6.04, 8.7, 14.13], [9.99, 2.47, 4.48], [4.64, 4.98, 8.38], [11.77, 5.66, 4.27], [4.53, 3.04, 12.07], [0.68, 4.63, 7.84], [7.25, 0.08, 11.09], [14.43, 7.27, 10.64], [2.78, 8.45, 8.48], [3.47, 9.02, 4.26], [1.45, 1.73, 4.68], [8.13, 2.51, 14.48], [13.61, 2.49, 2.37], [6.25, 10.5, 10.23], [14.31, 12.95, 5.9], [1.88, 11.23, 4.0], [9.78, 8.1, 9.45], [13.09, 6.55, 0.38], [1.09, 8.31, 13.52], [8.6, 9.81, 0.79], [6.7, 6.45, 1.57], [9.51, 10.71, 13.19], [2.7, 11.94, 8.44], [2.96, 0.58, 1.28], [4.88, 7.18, 12.05], [14.38, 0.02, 14.03]]}}, "density": {"method": "The volume that VASP's r²SCAN+rVV10 gave after the learned potential's quench.", "known_error": "It was about 4% under the measured density in 32 chalcogenide glasses and films.", "g_per_cm3": 5.86}, "thermal_conductivity": {"method": "Calculated by the harmonic theory of Allen and Feldman, in r²SCAN+rVV10 without spin, by our plane-wave PAW DFT code. That relaxed the cell's atoms again at its volume, to 0.003 eV/Å, and found its force constants by perturbation theory, at 300 eV and Γ. They were interpolated to 4×4×4 wavevectors. The long-ranged forces of the Born charges are left out in this cell, where the filled and empty levels at that k-point, which may be a defect's, lie within 0.5 eV, and the levels there are smeared by 0.05 eV. A mode's diffusivity sums its couplings to the others by the heat flux, and we gave that sum's delta function a Gaussian's standard deviation of 0.28 meV, which is four spacings of the lower half of the modes. The modes have Bose–Einstein statistics, and the structure is frozen at every temperature. Anharmonicity, the long free paths of sound waves, any electrons' heat and a film's interfaces are left out.", "known_error": "It usually reads low, and it failed its check on changes. For about 35 chalcogenide glasses and films at room temperature, it gave a median of about 0.75 of the measured value, and 0.6 to 1.15 for eight in ten. Most bulk selenides read about 0.7, as did Ge₂Sb₂Te₅, the best-measured film, while one laboratory's films and two Te-rich glasses mostly read high. It followed the changes among bulk Ge–Ga–Se glasses, but among like tellurides it did worse than assuming none. Other temperatures are unchecked, and many such glasses soften or crystallise below 600 K.", "at_300_k_w_per_m_k": 0.16, "along_x_y_and_z_at_300_k_w_per_m_k": [0.157, 0.162, 0.161], "by_temperature_w_per_m_k": {"100 K": 0.149, "150 K": 0.155, "200 K": 0.158, "250 K": 0.159, "300 K": 0.16, "400 K": 0.161, "500 K": 0.161, "600 K": 0.161}}, "notes_on_the_results": {"remarks": ["3 of the 6 melts showed Bragg peaks at first, and ended amorphous only when cooled again, faster.", "1 of the 6 melts ended with crystallites or stacked layers, and is left out."]}, "run_times": ["r²SCAN+rVV10 relaxation, perturbation theory and Allen–Feldman sums in our DFT code (98 atoms): 3,255 s on 16 vCPUs (AMD EPYC)."]}